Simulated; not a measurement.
{"formula": "CuCd2GaS4", "space_group": "Cm", "property": "piezoelectric response", "method": {"name": "r²SCAN, from the Berry phases and stresses of strained cells, the Born charges and the vibrations at Γ, at 0 K", "program": "dft", "known_error": "In our tests of r²SCAN on three crystals like wurtzite, d₃₃ was 2 to 20% from the measured one, and a soft crystal's coefficients, or those whose electrons' and atoms' parts largely cancel, can be much further off."}, "notes": ["The coefficients are the independent ones of one domain, in Voigt's notation, with x along a and y in the plane of a and b. e is for a held strain, and d for a free crystal.", "The remaining notes are on the crystal's structure and ground state.", "r²SCAN puts Cu's and Ag's filled d levels too high, so such a compound's gap is typically 0.6 to 1.1 eV too narrow, and can close."], "caution": "Some of these results are doubtful; see the notes after them.", "values": {"largest_longitudinal_e_C_per_m2": null, "largest_longitudinal_d_pC_per_N": null, "largest_shear_d_pC_per_N": null, "size_of_hydrostatic_d_pC_per_N": null, "largest_longitudinal_g_mV_m_per_N": null, "largest_thickness_coupling_k2_percent": null, "largest_shear_thickness_coupling_k2_percent": null, "largest_clamped_film_e31f_C_per_m2": null, "largest_harvesting_figure_GPa": null, "e_C_per_m2": null, "d_pC_per_N": null}, "structure": {"cell": {"a": 14.671, "b": 3.923, "c": 6.804, "beta": 116.66}, "sites": [["Cu", "2a", 0, 0, 0], ["Cd", "2a", 0.2404, 0, 0.8885], ["Cd", "2a", 0.744, 0, 0.4193], ["Ga", "2a", 0.4957, 0, 0.4688], ["S", "2a", 0.045, 0, 0.6993], ["S", "2a", 0.3212, 0, 0.3088], ["S", "2a", 0.5526, 0, 0.2066], ["S", "2a", 0.8247, 0, 0.8229]], "relaxed_in": "r²SCAN", "starting_structure": "a calculated one from the Alexandria database"}, "ground_state": {"method": "r²SCAN", "program": "dft", "energy_above_hull_meV_per_atom": 74, "magnetic_order": "none"}, "notes_on_the_results": {"notes": ["The numbers that follow are only as calculated, and are too unsure to count as results. In r²SCAN the least direct gap is only 0.28 eV, under our limit of 0.3 eV, below which the response to a field may not be converged.", "Piezoelectric stress coefficients, with x along a and y in the plane of a and b: e₁₁ = 0.03, e₁₂ = 0.31, e₁₃ = −0.04, e₁₅ = −0.13, e₂₄ = −0.14, e₂₆ = 0.25, e₃₁ = −0.14, e₃₂ = −0.14, e₃₃ = 0.41 and e₃₅ = −0.07 C/m².", "Elastic constants, with the atoms free and no field: C₁₁ = 110, C₁₂ = 45.6, C₁₃ = 54.3, C₂₂ = 94.7, C₂₃ = 47.8, C₃₃ = 87.9, C₄₄ = 21.9, C₅₅ = 27.5, C₆₆ = 18.9, C₁₅ = 16.1, C₂₅ = −0.2, C₃₅ = 2.2 and C₄₆ = −2.0 GPa.", "The longitudinal e is largest in size along (x, y, z) = (−0.09, 0.00, 1.00), at +0.42 C/m². Of that, −0.27 comes from the electrons with the atoms held, and +0.69 from the atoms' shifts.", "A plate's most nearly longitudinal thickness vibration has a coupling k² of up to 2.1%, with the plate's normal along (x, y, z) = (−0.09, 0.00, 1.00). Along it, the static permittivity with the cell held is 10.4, and the stiffness against stretching is 87 GPa. A shear thickness vibration's k² is up to 4.0%, with the normal along (x, y, z) = (−0.16, 0.52, 0.84). Its motion is along (x, y, z) = (−0.14, 0.82, −0.56), with an e of 0.29 C/m² in size and a stiffness at zero field of 21.7 GPa. The static permittivity along that normal is 10.8.", "In a film that its substrate holds in the plane, the transverse coefficient e₃₁,f, which is the charge on its faces for a stretch in the plane, is up to 0.43 C/m² in size, with the film's normal along (x, y, z) = (−0.33, 0.00, 0.95). With that normal, e₃₁,f is −0.43 C/m² for a stretch along (x, y, z) = (0.00, 1.00, 0.00), against −0.35 for one across that. Of the −0.43, −0.05 comes from the electrons with the atoms held, and −0.38 from the atoms' shifts, to which the vibration at 252 cm⁻¹ (81% S and 16% Cd, by kinetic energy) gives −0.50. The harvesting figure e₃₁,f²/ε is up to 2.0 GPa, with the normal along (x, y, z) = (−0.32, 0.00, 0.95), where the film's relative permittivity is 10.7.", "In size, the largest longitudinal d is 9.7 pC/N, along (x, y, z) = (−0.09, 0.00, 1.00). The largest voltage coefficient g of a plate with electrodes on its faces, which is d over the free crystal's permittivity, both along its normal, is 99.8 mV m/N, along (x, y, z) = (−0.08, 0.00, 1.00). The largest shear coefficient of any cut is 16.5 pC/N in size, with the field along (x, y, z) = (−0.41, 0.48, 0.77), and the shear in a plane that contains the field. The hydrostatic coefficient, which is the polarisation that an equal pressure on all sides gives, is 2.3 pC/N in size."]}, "run_times": {"this_property": ["r²SCAN DFPT Γ-point phonons, permittivity and Born charges with their ground state (8 atoms, 240 k-points, further k-points of its own for the field's response): 1.9 min on 16 vCPUs (AMD EPYC).", "r²SCAN single point with Berry-phase polarisation, 9 runs (8 atoms, 1,008 k-points): 61 s to 2.6 min each on 16 vCPUs, summing to 13 min.", "Together these used 4.0 vCPU-hours."]}}